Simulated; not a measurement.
{"formula": "Zr2TaFe8Al", "space_group": "R3m", "property": "magnetic ground state among collinear orders", "method": {"name": "r²SCAN", "program": "dft", "known_error": "On metals of V to Ni other than oxides and halides in our tests, it told rightly whether a magnet has a net moment or is an antiferromagnet in 82 of 96, made strong magnets' net moments 14% too large on average, and gave moments to 13 of 22 that have no magnetic order. Its competing phases and elements may have used any of our builds. Put on one zero, their energies agreed within 0.13 meV per atom in nine of ten, but about one magnetic run in fifty ended in another state."}, "notes": ["The moments are spins alone, and a site's is that within a sphere whose radius is about 0.4 of its atom's shortest bond.", "A label such as Zr1 counts that element's sites, in the structure's order.", "The values with spin–orbit coupling rest on a further run, with no atom moved and the spins started along c. All the others leave it out.", "Moments that are too large can reverse the polarisation's sign, as they do in iron.", "r²SCAN puts the magnetic metals Cr, Fe and Co too low in energy beside many of their compounds, so one that has been made can seem unstable, most of all where that element is among its competing phases.", "In our tests r²SCAN made most magnetic metals' net moments too large, a few by over half. A weak moment can be several times too large, and even a large one may not be real.", "The magnetic orders were compared without spin–orbit coupling, which is strong on Ta, and can change which is lowest."], "caution": "Some of these results are doubtful; see the notes after them.", "structure": {"cell": {"a": 4.908, "c": 24.036}, "sites": [["Zr", "3a", 0, 0, 0], ["Zr", "3a", 0, 0, 0.4957], ["Ta", "3a", 0, 0, 0.6222], ["Fe", "3a", 0, 0, 0.3097], ["Fe", "3a", 0, 0, 0.8096], ["Fe", "9b", 0.1669, 0.8331, 0.8935], ["Fe", "9b", 0.168, 0.832, 0.3931], ["Al", "3a", 0, 0, 0.124]], "relaxed_in": "r²SCAN", "starting_structure": "a calculated one, made by putting other elements into a structure from the Materials Project or the Crystallography Open Database and relaxing it with the learned potential PET-OMat"}, "values": {"magnetic_order": "ferrimagnetic", "kind_of_order_is_decided_in_this_method": true, "net_moment_μB_per_formula_unit": 15.27, "magnetisation_T": 1.07, "site_moments_μB": {"Zr1": -0.52, "Zr2": -0.61, "Ta": -0.73, "Fe1": 2.47, "Fe2": 2.38, "Fe3": 2.41, "Fe4": 2.4, "Al": -0.13}, "spin_polarisation_at_fermi_level_percent": -3, "with_spin_orbit": {"sizes_of_spin_moments_μB": {"Zr": 0.56, "Ta": 0.71, "Fe": {"from": 2.36, "to": 2.46}}, "net_spin_moment_μB_per_formula_unit": 15.25}, "without_it_on_the_same_k_points": {"sizes_of_spin_moments_μB": {"Zr": 0.56, "Ta": 0.72, "Fe": {"from": 2.37, "to": 2.47}}, "net_spin_moment_μB_per_formula_unit": 15.26}, "list_of_orders": [{"order": "parallel spins on Fe1, Fe2, Fe3 and Fe4 with Zr1, Zr2 and Ta opposed", "energy_meV_per_magnetic_atom": 0}, {"order": "spins opposed in all of the Fe2–Fe4 pairs at 2.44 Å, none of the Fe1–Fe3 pairs at 2.44 Å, none of the Fe1–Fe4 pairs at 2.46 Å and none of the Fe2–Fe3 pairs at 2.47 Å", "energy_meV_per_magnetic_atom": 39}, {"order": "spins opposed in none of the Fe2–Fe4 pairs at 2.44 Å, all of the Fe1–Fe3 pairs at 2.44 Å, none of the Fe1–Fe4 pairs at 2.46 Å and none of the Fe2–Fe3 pairs at 2.47 Å", "energy_meV_per_magnetic_atom": 63}]}, "ground_state": {"method": "r²SCAN", "program": "dft", "energy_above_hull_meV_per_atom": 32}, "notes_on_the_results": {"notes": ["By their coarse meshes of k-points, the list's energies can be several meV off.", "The polarisation is averaged over about 0.1 eV, and is negative since it favours the minority spin.", "This is the lowest state found from 27 collinear starts. The list's distances and energies, per Fe, are from rougher runs with fewer k-points, on the structure relaxed from parallel spins. With the two compared states relaxed and with the full k-points, the best other state of short period whose large spins aren't parallel (spins opposed in all of the Fe2–Fe4 pairs at 2.44 Å, none of Fe1–Fe3 at 2.44 Å, all of Fe1–Fe4 at 2.46 Å and none of Fe2–Fe3 at 2.47 Å) lies 89 meV per Fe higher. An order that turns over less often, as with two layers up and two down, or unevenly, as with one spin in four, lies closer to parallel spins, at +34 meV per Fe with the full k-points, but isn't counted as the best other state. At least one more order whose period is longer than the shortest in its direction lies closer too, and isn't counted either. The list leaves out further states, from +70 up."]}}